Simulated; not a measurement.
{"formula": "NbNi2S3", "space_group": "P2_1/m", "property": "orbital make-up of the electronic states", "method": {"name": "r²SCAN+rVV10, with Löwdin's projections of the states", "program": "our DFT code", "known_error": "In our tests on 61 crystals, our DFT code and VASP agreed within 0.05 eV on a centre and 1 point on a share nine times in ten, but another choice of orbitals often changes a share by 10 to 60% of itself, and typically moves a centre by 0.1 eV, or by 0.3 for an early metal's d and 0.7 for a metal's p."}, "notes": ["Our DFT code projects the states on free atoms' orbitals, made orthogonal by Löwdin's method, and our own script averages over energy, so counts and shares are approximate.", "A shell's centre is the mean energy of the middle 80% of its filled states, over all its element's atoms, and its marks are the means around their 10% and 90% points. Its count includes its share of the bonds, so a formally empty shell has one too.", "Energies are from the Fermi level, and states are counted down to −12 eV, or −17 for Nb 4d and S 3p. A shell may have gaps between its marks, so its centre is a mean and needn't be a level. Weight in a distant band can pull a mark far out, and the centre too.", "Densities of states are of both spins, and are converged to about 5%, except beside narrow peaks and in dips. Those at the Fermi level are averaged over about 0.1 eV, so beside a steep edge they take in its tail.", "The rest of the states lies in shells that aren't named, such as most elements' outer s, or in no orbital, as between the atoms. Most metals' empty p shells aren't projected on, so their neighbours' counts and shares take in part of that weight."], "values": {"filled_shells": {"Ni 3d": {"electrons_per_atom": 8.8, "centre_eV": -2.02, "lower_mark_eV": -4.6, "upper_mark_eV": -0.6}, "Nb 4d": {"electrons_per_atom": 4.2, "centre_eV": -3.61, "lower_mark_eV": null, "upper_mark_eV": -0.7}, "S 3p": {"electrons_per_atom": 4.5, "centre_eV": -4.35, "lower_mark_eV": -6.3, "upper_mark_eV": -1.2}}, "states_at_the_fermi_level_per_eV_per_atom": 0.52, "mean_states_per_eV_per_atom_in_ranges_from_the_fermi_level": {"−1.5 to 0 eV": 1.04, "−0.3 to 0 eV": 0.82, "0 to 0.3 eV": 0.35, "0 to 1.5 eV": 0.32}, "shares_at_the_fermi_level_percent": {"Ni 3d": 52, "S 3p": 31, "Nb 4d": 13, "the rest": 3}, "states_at_the_fermi_level_per_eV_per_atom_of_its_element": {"Ni 3d": 0.81, "Nb 4d": 0.41, "S 3p": 0.32}}, "structure": {"cell": {"a": 6.475, "b": 3.483, "c": 9.205, "beta": 100.33}, "sites": [["Ni", "2e", 0.0718, 0.25, 0.4222], ["Ni", "2e", 0.5892, 0.25, 0.0876], ["Nb", "2e", 0.231, 0.25, 0.7058], ["S", "2e", 0.5764, 0.25, 0.84], ["S", "2e", 0.732, 0.25, 0.4964], ["S", "2e", 0.9447, 0.25, 0.1726]], "relaxed_in": "r²SCAN+rVV10", "starting_structure": "a calculated one from the Alexandria database"}, "ground_state": {"method": "r²SCAN+rVV10", "program": "our DFT code", "energy_above_hull_meV_per_atom": 114, "magnetic_order": "none"}, "notes_on_the_results": {"notes": ["Part of Nb 4d lies far down, among the s bands, which pull its lower mark down to −9.2 eV, so that isn't given as a value.", "Within 1.5 eV of the Fermi level the density of states, per eV and atom and averaged over about 0.1 eV, is highest (1.49) at −1.20 eV. It stays above half of that from −2.38 to −0.53 eV, which reaches beyond those 1.5 eV. Within 1.5 eV of the Fermi level it is lowest (0.11) at +0.65 eV."]}, "run_times": {"this_property": ["Our DFT code, r²SCAN+rVV10 single point with density of states (12 atoms, 240 k-points, 1,672-point k-mesh for the density of states): 46 s on 16 vCPUs (AMD EPYC)."]}}